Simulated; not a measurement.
{"formula": "Rb2SrCu3F12", "space_group": "C2/m", "property": "relaxed structure and formation energy", "method": {"name": "r²SCAN", "program": "dft", "known_error": "On oxides and halides in our tests, it missed measured formation enthalpies by 0.07 eV per atom and volumes by 1% on average. Its competing phases and elements may have used any of our builds. Put on one zero, their energies agreed within 0.13 meV per atom in nine of ten, but about one magnetic run in fifty ended in another state."}, "notes": ["A learned potential took the relaxation's first steps, and DFT finished it. No distortion of lower symmetry was looked for, except any that an order of spins or orbitals brings, so the crystal may be unstable against one.", "The hull is built from a list of measured and predicted phases of these elements, in the same method. Most of those were relaxed by a learned potential and then loosely by DFT, which in a few left the potential's cell as it was.", "In our tests the cohesive energies of 22 transition metals missed by 0.4 eV per atom on average, and a compound carries its elements' errors in proportion.", "The states at the Fermi level are averaged over about 0.1 eV.", "A label such as Cu1 counts that element's sites, in the structure's order.", "The formation energy is relative to bcc Rb, fcc Sr (ferromagnetic in r²SCAN, unlike the real metal; the moments lower that metal by about 8 meV per Sr atom), fcc Cu and F₂ molecules.", "Our list of phases has no other structure of this formula, so none was compared.", "A non-collinear magnetic order, of which none was calculated, may be lower.", "Without a U, r²SCAN can turn an insulating oxide or halide with moments into a metal.", "r²SCAN can give a metal moments that are too large, or that the real one lacks, and can choose the wrong order."], "caution": "Some of these results are doubtful; see the notes after them.", "values": {"formation_energy_eV_per_atom": -2.497, "energy_above_hull_meV_per_atom": 1, "cohesive_energy_eV_per_atom": 3.92, "band_gap_eV": 0.0, "states_at_fermi_level_per_eV_per_atom": 0.21, "unenhanced_sommerfeld_coefficient_mJ_per_K2_per_mol_of_atoms": 0.5, "density_g_per_cm3": 4.19, "volume_Å3_per_atom": 14.9, "magnetic_order": "ferrimagnetic", "kind_of_order_is_decided_in_this_method": false, "net_moment_μB_per_formula_unit": 1.36, "dimensions_of_bonding": 3, "is_polar": false, "nearest_neighbours_Å": {"Cu–F": 1.86, "Sr–F": 2.47, "Rb–F": 2.74}, "neighbours": {"Rb": "11 F at 2.74 to 3.44 Å [2 more F at 3.73 Å]", "Sr": "8 F (2 at 2.47, 4 at 2.50 and 2 at 2.85 Å) [distorted SrF₈ hexagonal bipyramid; 4 more F at 3.19 Å]", "Cu1 and Cu2": "6 F at 1.86 to 1.97 Å [CuF₆ octahedron, angles 85 to 95°]", "F1": "1 Cu at 1.87 Å, 1 Sr at 2.47 Å and 1 Rb at 2.85 Å", "F2": "2 Cu at 1.97 Å (141° apart), 1 Sr at 2.85 Å and 2 Rb at 3.25 and 3.34 Å", "F3": "2 Cu at 1.92 Å (146° apart) and 2 Rb at 3.10 and 3.44 Å", "F4": "1 Cu at 1.86 Å, 1 Sr at 2.50 Å and 2 Rb at 2.74 and 3.32 Å"}, "shortest_distances_of_other_pairs_Å": {"Sr–Cu": 3.53, "Cu–Cu": 3.68, "Rb–Rb": 3.82, "Rb–Cu": 3.96}, "lowest_mixture_of_other_formulas": [{"formula": "RbCu2F6", "space_group": "Fd-3m", "share_of_atoms": 0.5, "formation_energy_eV_per_atom": -2.114, "structure_is_from": "Alexandria"}, {"formula": "RbCuF4", "space_group": "P-62m", "share_of_atoms": 0.333, "formation_energy_eV_per_atom": -2.205, "structure_is_from": "our own calculations"}, {"formula": "SrF2", "space_group": "Fm-3m", "share_of_atoms": 0.167, "formation_energy_eV_per_atom": -4.24, "structure_is_from": "the Materials Project"}], "energy_above_that_mixture_meV_per_atom": 1}, "structure": {"cell": {"a": 12.007, "b": 7.435, "c": 7.201, "beta": 123.44}, "sites": [["Rb", "4i", 0.4026, 0, 0.6386], ["Sr", "2a", 0, 0, 0], ["Cu", "2c", 0, 0, 0.5], ["Cu", "4e", 0.25, 0.25, 0], ["F", "4i", 0.1193, 0, 0.4096], ["F", "4i", 0.2655, 0, 0.1034], ["F", "8j", 0.0952, 0.1891, 0.7126], ["F", "8j", 0.1345, 0.2823, 0.0927]], "relaxed_in": "r²SCAN", "before_relaxation": {"source": "a calculated one from the Alexandria database", "space_group": "R-3m", "cell": {"a": 7.538, "c": 17.139}, "sites": [["Rb", "6c", 0, 0, 0.3872], ["Sr", "3a", 0, 0, 0], ["Cu", "9d", 0.5, 0, 0.5], ["F", "18h", 0.1252, 0.8748, 0.1534], ["F", "18h", 0.156, 0.844, 0.7231]]}}, "notes_on_the_results": {"notes": ["The crystal's relaxation began in space group R-3m with 18 atoms in the primitive cell, and didn't keep that symmetry.", "Through its 8 F, Sr shares edges with 4 Cu, and corners with 2 Cu. Through its 6 F, Cu1 shares corners with 2 Sr and 4 Cu (Cu–F–Cu 146°). Through its 6 F, Cu2 shares edges with 2 Sr, and corners with 4 Cu (Cu–F–Cu 141 to 146°). That count leaves out Rb.", "The magnetic order is undecided, since the lowest states are too close to rank with confidence.", "Its Fermi level lies about 0.5 eV above a gap of about 0.4 eV, with 1 electron between them for every 18 atoms."]}, "run_times": {"relaxation_and_ground_state": ["The learned potential PET-MAD, first guess at the structure, which DFT may not use (18 atoms): 15 s on 4 vCPUs (AMD EPYC).", "r²SCAN single point, 4 runs (18 atoms): from 12 s (5×5×5 k-mesh, light settings) to 22 s (128 k-points, spin-polarised, light settings) on 4 vCPUs (Intel Xeon), summing to 68 s.", "r²SCAN single point, 11 runs (spin-polarised): from 8 s (18 atoms, 5×5×5 k-mesh, light settings) to 2.0 min (36 atoms, 200 k-points) on 16 vCPUs, summing to 6.3 min.", "r²SCAN relaxation, 3 runs (spin-polarised): from 33 s (18 atoms, 175 k-points, 6 steps) to 2.1 min (36 atoms, 108 k-points, 6 steps) on 16 vCPUs (Intel Xeon), summing to 4.1 min.", "r²SCAN single point with band energies, 3 runs (18 atoms, 400 k-points, spin-polarised): from 27 s (bands at 15 k-points) to 87 s (bands at 258 k-points) on 16 vCPUs, summing to 3.1 min.", "Together these used 3.7 vCPU-hours."]}}